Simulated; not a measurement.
{"formula": "TlS2AtO8", "space_group": "C2/m", "property": "band gap", "method": {"name": "HSE06, without phonons or spin–orbit coupling, but for the values that name the coupling", "program": "dft", "known_error": "In our tests on 150 semiconductors to which it gave 1 to 4 eV, HSE06 missed the measured gap by 0.3 eV on average, and was up to about 1 eV too narrow in ionic ones."}, "notes": ["HSE06's band edges were sought on its k-mesh, at points where the ground state's bands lie at or near their edges, and where its own levels pointed to a narrower gap. So a place that symmetry doesn't fix is usually taken from those bands, and is only rough.", "The change that spin–orbit coupling makes to the gap is from HSE06 made self-consistent with it.", "In our tests on five halides of Tl or Pb, HSE06's gap with the coupling was 0.4 to 1.0 eV narrower than the measured one.", "Coordinates of k are in the reciprocal axes of the conventional cell.", "The remaining notes are on the crystal's structure and ground state.", "Nearly all the compounds of At from which the hull is built are copies of like elements' compounds, so a missing competing phase is likelier than usual.", "Spin–orbit coupling, left out unless a result names it, is strong in At. In our r²SCAN tests it raised four astatides' formation energies by 0.2 eV per At atom, lowered KAtF₄'s by as much, and narrowed the astatides' gaps by up to 0.9 eV."], "structure": {"cell": {"a": 10.304, "b": 5.31, "c": 8.848, "beta": 118.84}, "sites": [["Tl", "2a", 0, 0, 0], ["S", "4i", 0.408, 0, 0.2363], ["At", "2c", 0, 0, 0.5], ["O", "4i", 0.2937, 0, 0.2862], ["O", "4i", 0.3624, 0, 0.0543], ["O", "8j", 0.012, 0.2737, 0.3182]], "relaxed_in": "r²SCAN", "starting_structure": "a guess, made by putting other elements into another crystal's structure, with its cell estimated from like compounds, by learned potentials and a fit to DFT's volumes"}, "values": {"band_gap_eV": 3.9, "gap_type": "indirect", "valence_top_at": "near k = (0.11, 0.5, −0.48)", "conduction_bottom_at": "zone-boundary point k = (0.5, 0.5, 0)", "least_direct_gap_eV": 3.98, "least_direct_gap_at": "near k = (0.11, 0.5, −0.48)", "band_gap_with_spin_orbit_eV": 3.86, "least_direct_gap_with_spin_orbit_eV": 3.89}, "ground_state": {"method": "r²SCAN", "program": "dft", "energy_above_hull_meV_per_atom": 0, "band_gap_eV": 3.01, "band_gap_with_spin_orbit_eV": 2.96, "magnetic_order": "none"}, "run_times": {"this_property": ["HSE06 single point with band energies, 2 runs (12 atoms): 8 s (24 k-points, bands at 2 k-points) and 9 s (30 k-points, bands at 7 k-points) on 16 vCPUs (AMD EPYC).", "HSE06+SOC single point with band energies (12 atoms, 24 k-points, bands at 2 k-points): 4.0 min on 16 vCPUs (Intel Xeon).", "Together these used 69 vCPU-minutes."]}}